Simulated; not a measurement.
{"material": "amorphous Ta₀.₆Si₀.₄O₂.₃ on Ge", "family": "amorphous insulators on silicon, germanium and other cubic channels", "design": {"channel": "Ge", "host": "Ta", "guest": "Si", "share": 0.4, "nitrogen": 0}, "what": "one periodic stack of amorphous Ta₀.₆Si₀.₄O₂.₃ and Ge(001), with two interfaces", "formula": "Ta24Ge88O108Si16", "method": "A stack is periodic, with two abrupt interfaces on Ge(001), and has no native oxide, interlayer, hydrogen or fixed charge. The insulator has just enough extra anions to take the electrons of the faces' cut bonds. The insulator was melted and quenched between the faces by the learned potential PET-MAD, with every mass set to 25 u, under restraints that keep the channel whole, its back bonds free of anions, the anions apart and the film unpolarised. Then r²SCAN relaxed it for up to about eight steps at one k-point, with the channel's inner planes held, and lined up the two sides by the potentials at their atoms. The insulator's edges are medians over 6 cells of the glass alone, which PET-MAD quenched and r²SCAN relaxed. They are from PBE0 with 1/ε∞ of exact exchange, in one snapshot of PET-MAD's zero-point and 300 K vibrations. The channel's edges are HSE06's at r²SCAN's lattice, with the valence edge raised as spin–orbit coupling raises r²SCAN's. The code is our DFT code, but for the channel's lattice and spin–orbit shift and the glass's ε∞, which are VASP's.", "check_against_measurements": {"summary": "This method failed its check, against internal photoemission from one group on 12 channels and photoemission from seven groups on silicon. Between channels, a change in the insulator's conduction edge over the channel's valence edge was 0.68 eV off (root mean square), where 0.5 was allowed and predicting no change gives 0.70. A change of insulator was 0.69 eV off for electrons, against 0.64, and 0.87 for holes, against 0.92. Without silica, both were about twice as far off as predicting no change. Against internal photoemission, the conduction edges of insulators other than silica lay 0.5 eV too low on silicon, on average, and 0.5 eV too high on germanium. Barriers for holes were 0.7 eV too high on average, and Al₂O₃'s and HfO₂'s on silicon 0.9 to 2.3 eV too high. Nine of the alloy channels weren't compared, SiGe among them. The channel's gap, which the barrier for electrons subtracts, is unchecked, as are the density, the permittivity and the bonds.", "properties": {}}, "caveats": ["The potential feels no long-range field, and it sets where the ions near the interface end up, and so the interface's dipole. Melting eight pairs again in r²SCAN moved their mean barriers by up to 0.7 eV, and the standard errors leave that out.", "A stack has a gap if r²SCAN gives it over 0.3 eV at its one k-point. The others are averaged in, and the mean is unsound if they are the majority.", "By our own rule, a cell is partly crystallised if its cations' strongest Bragg peak is over half a perfect crystal's. Glassy ones have 0.15 to 0.4 of it, and some lie between.", "The hybrid's gaps of these glasses can miss those of real films by about 2 eV either way. Silica's is 9.9 eV against a measured 8.9 (Afanas'ev and Stesmans, 2000)."], "this_stack": {"electron_barrier_ev": 2.377, "hole_barrier_ev": 3.386, "r2scan_gap_at_one_k_point_ev": 0.762}, "mean_of_all_stacks": {"electron_barrier_ev": 2.272, "hole_barrier_ev": 3.49, "percent_with_a_gap": 100.0}, "partly_crystallised": false, "strongest_bragg_peak_of_the_cations": 0.202, "mean_atom_of_the_channel_faces": {"bonds_to_insulator_anions": 2.062, "bonds_to_insulator_cations": 0.0, "bonds_along_the_face": 0.0, "share_with_under_four_bonds": 0.062}, "largest_force_left_ev_angstrom": 0.481, "quench_ps": 13.8, "structure_from_learned_potential": {"lattice_angstrom": [[11.361, 0.0, 0.0], [0.0, 11.361, 0.0], [0.0, 0.0, 34.187]], "sites_fractional": [["Ge", 0.0518, 0.0232, 0.4155], ["Ge", 0.2332, 0.2654, 0.4211], ["Ge", 0.0053, 0.5148, 0.4122], ["Ge", 0.2275, 0.7282, 0.4143], ["Ge", 0.499, 0.0128, 0.4073], ["Ge", 0.721, 0.2151, 0.4139], ["Ge", 0.4762, 0.4515, 0.4144], ["Ge", 0.7366, 0.7724, 0.408], ["Ge", 0.1166, 0.3719, 0.3725], ["Ge", 0.3564, 0.1403, 0.3742], ["Ge", 0.1341, 0.8763, 0.3718], ["Ge", 0.3775, 0.6152, 0.3772], ["Ge", 0.6234, 0.3622, 0.3722], ["Ge", 0.8826, 0.116, 0.3777], ["Ge", 0.6104, 0.8811, 0.3658], ["Ge", 0.8635, 0.631, 0.3739], ["Ge", 0.9938, 0.245, 0.3331], ["Ge", 0.2538, 0.0019, 0.3315], ["Ge", 0.9988, 0.7508, 0.3332], ["Ge", 0.249, 0.4988, 0.3334], ["Ge", 0.4964, 0.2447, 0.3313], ["Ge", 0.7549, 0.0029, 0.3319], ["Ge", 0.4912, 0.7408, 0.3318], ["Ge", 0.7465, 0.4976, 0.3334], ["Ge", 0.125, 0.125, 0.2908], ["Ge", 0.375, 0.375, 0.2908], ["Ge", 0.125, 0.625, 0.2908], ["Ge", 0.375, 0.875, 0.2908], ["Ge", 0.625, 0.125, 0.2908], ["Ge", 0.875, 0.375, 0.2908], ["Ge", 0.625, 0.625, 0.2908], ["Ge", 0.875, 0.875, 0.2908], ["Ge", 0.0, 0.0, 0.2492], ["Ge", 0.25, 0.25, 0.2492], ["Ge", 0.0, 0.5, 0.2492], ["Ge", 0.25, 0.75, 0.2492], ["Ge", 0.5, 0.0, 0.2492], ["Ge", 0.75, 0.25, 0.2492], ["Ge", 0.5, 0.5, 0.2492], ["Ge", 0.75, 0.75, 0.2492], ["Ge", 0.125, 0.375, 0.2077], ["Ge", 0.375, 0.125, 0.2077], ["Ge", 0.125, 0.875, 0.2077], ["Ge", 0.375, 0.625, 0.2077], ["Ge", 0.625, 0.375, 0.2077], ["Ge", 0.875, 0.125, 0.2077], ["Ge", 0.625, 0.875, 0.2077], ["Ge", 0.875, 0.625, 0.2077], ["Ge", 0.0, 0.25, 0.1662], ["Ge", 0.25, 0.0, 0.1662], ["Ge", 0.0, 0.75, 0.1662], ["Ge", 0.25, 0.5, 0.1662], ["Ge", 0.5, 0.25, 0.1662], ["Ge", 0.75, 0.0, 0.1662], ["Ge", 0.5, 0.75, 0.1662], ["Ge", 0.75, 0.5, 0.1662], ["Ge", 0.125, 0.125, 0.1246], ["Ge", 0.375, 0.375, 0.1246], ["Ge", 0.125, 0.625, 0.1246], ["Ge", 0.375, 0.875, 0.1246], ["Ge", 0.625, 0.125, 0.1246], ["Ge", 0.875, 0.375, 0.1246], ["Ge", 0.625, 0.625, 0.1246], ["Ge", 0.875, 0.875, 0.1246], ["Ge", 0.0037, 0.9995, 0.0837], ["Ge", 0.2558, 0.2469, 0.081], ["Ge", 0.9976, 0.4997, 0.0818], ["Ge", 0.2443, 0.7561, 0.0832], ["Ge", 0.492, 0.0114, 0.0797], ["Ge", 0.75, 0.2536, 0.0805], ["Ge", 0.5045, 0.4963, 0.0846], ["Ge", 0.7431, 0.7568, 0.0827], ["Ge", 0.1291, 0.3739, 0.0421], ["Ge", 0.372, 0.1306, 0.0304], ["Ge", 0.131, 0.8872, 0.0393], ["Ge", 0.3728, 0.623, 0.0488], ["Ge", 0.6279, 0.3849, 0.0381], ["Ge", 0.8878, 0.1293, 0.0425], ["Ge", 0.6199, 0.8881, 0.04], ["Ge", 0.8699, 0.6303, 0.0432], ["Ge", 0.0395, 0.2231, 0.9998], ["Ge", 0.2379, 0.0048, 0.9807], ["Ge", 0.9705, 0.7775, 0.0047], ["Ge", 0.2573, 0.5025, 0.0039], ["Ge", 0.4748, 0.3098, 0.9918], ["Ge", 0.7734, 0.9968, 0.0018], ["Ge", 0.5059, 0.7308, 0.0076], ["Ge", 0.7319, 0.5378, 0.9966], ["O", 0.4769, 0.7168, 0.8172], ["O", 0.8395, 0.3044, 0.7839], ["O", 0.7683, 0.6552, 0.5857], ["O", 0.354, 0.0029, 0.9441], ["O", 0.154, 0.1283, 0.4323], ["O", 0.8895, 0.9549, 0.9114], ["O", 0.553, 0.3523, 0.9487], ["O", 0.2002, 0.8084, 0.8065], ["O", 0.3627, 0.0189, 0.6508], ["O", 0.8468, 0.8258, 0.5008], ["O", 0.77, 0.5306, 0.947], ["Ta", 0.4544, 0.3168, 0.8275], ["Ta", 0.6024, 0.3141, 0.7072], ["O", 0.444, 0.7149, 0.4671], ["O", 0.8977, 0.8396, 0.5742], ["Ta", 0.7868, 0.1688, 0.6421], ["O", 0.1557, 0.6608, 0.7261], ["Ta", 0.1551, 0.2853, 0.8534], ["O", 0.9913, 0.7434, 0.6536], ["O", 0.9973, 0.4871, 0.4647], ["O", 0.2419, 0.209, 0.7371], ["O", 0.6471, 0.4428, 0.8859], ["O", 0.1789, 0.3206, 0.4712], ["Ta", 0.1802, 0.9616, 0.8298], ["O", 0.9295, 0.4962, 0.7499], ["Ta", 0.1555, 0.7249, 0.935], ["O", 0.8648, 0.69, 0.8954], ["Si", 0.2384, 0.6717, 0.6877], ["Ta", 0.3959, 0.1739, 0.7543], ["O", 0.5981, 0.9537, 0.8334], ["O", 0.4768, 0.8252, 0.8992], ["O", 0.3664, 0.3531, 0.4307], ["Ta", 0.6939, 0.7871, 0.6904], ["Si", 0.7723, 0.1702, 0.4991], ["O", 0.4418, 0.0213, 0.7384], ["O", 0.4934, 0.0322, 0.5665], ["O", 0.0012, 0.5161, 0.678], ["O", 0.4896, 0.0579, 0.8891], ["O", 0.1996, 0.5896, 0.9666], ["O", 0.8819, 0.0272, 0.6366], ["O", 0.0559, 0.5634, 0.8094], ["Si", 0.0392, 0.6101, 0.6451], ["O", 0.3512, 0.4001, 0.9801], ["O", 0.4804, 0.4805, 0.8167], ["O", 0.4887, 0.3094, 0.7651], ["O", 0.4999, 0.6019, 0.7527], ["O", 0.9812, 0.7783, 0.7731], ["O", 0.2828, 0.3546, 0.8298], ["O", 0.2956, 0.9403, 0.8695], ["O", 0.8391, 0.0546, 0.483], ["O", 0.0294, 0.3607, 0.546], ["Ta", 0.8382, 0.1736, 0.7506], ["O", 0.6705, 0.2878, 0.6585], ["O", 0.4483, 0.5738, 0.5217], ["O", 0.0793, 0.7563, 0.8865], ["Ta", 0.781, 0.5412, 0.8914], ["Si", 0.8382, 0.541, 0.6022], ["O", 0.8972, 0.2566, 0.6083], ["O", 0.4922, 0.8075, 0.6115], ["O", 0.4701, 0.1983, 0.6975], ["Si", 0.4928, 0.5789, 0.7065], ["O", 0.817, 0.8436, 0.8364], ["O", 0.1168, 0.6204, 0.4069], ["Si", 0.9636, 0.3129, 0.9195], ["O", 0.5858, 0.7618, 0.5295], ["Ta", 0.5825, 0.6225, 0.4871], ["Ta", 0.5029, 0.0281, 0.6843], ["O", 0.5805, 0.2039, 0.837], ["O", 0.4175, 0.747, 0.9655], ["O", 0.9006, 0.4177, 0.8959], ["Ta", 0.9249, 0.4445, 0.8014], ["Si", 0.6345, 0.062, 0.5614], ["O", 0.9645, 0.3202, 0.9667], ["O", 0.6513, 0.1238, 0.5188], ["O", 0.3662, 0.621, 0.6913], ["O", 0.6101, 0.1089, 0.4246], ["O", 0.4409, 0.3535, 0.8823], ["Ta", 0.3281, 0.6788, 0.5052], ["Ta", 0.1033, 0.4284, 0.5015], ["O", 0.9074, 0.1855, 0.9084], ["Ta", 0.8409, 0.8596, 0.7776], ["O", 0.5495, 0.8717, 0.6948], ["O", 0.7278, 0.4192, 0.7208], ["Si", 0.5972, 0.0769, 0.8588], ["O", 0.0128, 0.1748, 0.7495], ["O", 0.8627, 0.8779, 0.9872], ["Ta", 0.2113, 0.9575, 0.662], ["Si", 0.4261, 0.7009, 0.9204], ["O", 0.1811, 0.6201, 0.6477], ["Si", 0.8158, 0.0784, 0.9156], ["O", 0.2073, 0.5487, 0.5128], ["O", 0.0276, 0.9332, 0.8428], ["O", 0.5582, 0.4841, 0.4571], ["O", 0.8556, 0.1868, 0.6939], ["Ta", 0.8459, 0.5197, 0.7008], ["O", 0.6962, 0.7649, 0.7836], ["Ta", 0.9293, 0.831, 0.8786], ["O", 0.7556, 0.2598, 0.4622], ["O", 0.0188, 0.9401, 0.4585], ["O", 0.6744, 0.1871, 0.7394], ["Ta", 0.1399, 0.6749, 0.7816], ["O", 0.7484, 0.0762, 0.9574], ["O", 0.8234, 0.438, 0.5699], ["O", 0.6991, 0.138, 0.5934], ["O", 0.5, 0.4413, 0.6957], ["Si", 0.401, 0.9538, 0.902], ["O", 0.033, 0.3284, 0.8223], ["O", 0.7224, 0.0834, 0.8807], ["O", 0.3777, 0.1649, 0.8081], ["O", 0.2914, 0.6015, 0.7883], ["O", 0.616, 0.6389, 0.9884], ["O", 0.735, 0.6225, 0.5118], ["O", 0.7941, 0.5118, 0.6459], ["O", 0.1002, 0.9345, 0.6239], ["O", 0.1659, 0.1271, 0.8495], ["Ta", 0.7581, 0.7631, 0.5437], ["Si", 0.9004, 0.3189, 0.5656], ["Ta", 0.4912, 0.8624, 0.5644], ["O", 0.6774, 0.9209, 0.5613], ["O", 0.1019, 0.3188, 0.9044], ["O", 0.6462, 0.0632, 0.663], ["O", 0.8205, 0.5211, 0.8329], ["O", 0.7683, 0.8228, 0.6441], ["O", 0.1283, 0.1202, 0.9718], ["O", 0.1775, 0.8741, 0.9545], ["O", 0.8511, 0.2363, 0.531], ["O", 0.1358, 0.039, 0.7014], ["Si", 0.1353, 0.1143, 0.7432], ["O", 0.4839, 0.5707, 0.9166], ["Si", 0.4337, 0.5976, 0.7945], ["O", 0.7816, 0.8851, 0.7254], ["O", 0.6569, 0.7007, 0.4436], ["Si", 0.5251, 0.4329, 0.9102], ["O", 0.1775, 0.0258, 0.7775], ["O", 0.8172, 0.892, 0.4281], ["Ta", 0.6219, 0.7842, 0.8327], ["O", 0.0027, 0.7097, 0.9599], ["O", 0.2516, 0.8149, 0.6818], ["O", 0.3456, 0.8043, 0.5411], ["O", 0.6657, 0.6727, 0.868], ["Si", 0.8805, 0.9254, 0.4696], ["O", 0.5975, 0.6489, 0.6848], ["O", 0.8079, 0.6707, 0.7116], ["O", 0.8472, 0.0281, 0.7793], ["O", 0.9811, 0.5704, 0.6036], ["O", 0.2942, 0.6918, 0.9036], ["Ta", 0.9245, 0.8732, 0.6252], ["O", 0.2232, 0.7409, 0.4653]]}, "structure_after_r2scan": {"lattice_angstrom": [[11.361, 0.0, 0.0], [0.0, 11.361, 0.0], [0.0, 0.0, 34.187]], "sites_fractional": [["Ge", 0.0525, 0.0327, 0.4196], ["Ge", 0.2264, 0.2796, 0.4243], ["Ge", 0.0028, 0.5235, 0.415], ["Ge", 0.2229, 0.732, 0.4175], ["Ge", 0.5086, 0.0365, 0.3969], ["Ge", 0.7229, 0.2274, 0.4137], ["Ge", 0.4697, 0.4574, 0.4159], ["Ge", 0.7332, 0.7708, 0.4098], ["Ge", 0.111, 0.3809, 0.3746], ["Ge", 0.3436, 0.1484, 0.3736], ["Ge", 0.1288, 0.8807, 0.3753], ["Ge", 0.3726, 0.6213, 0.3793], ["Ge", 0.6188, 0.371, 0.3732], ["Ge", 0.8848, 0.1234, 0.38], ["Ge", 0.6155, 0.8805, 0.3654], ["Ge", 0.8606, 0.632, 0.3756], ["Ge", 0.9962, 0.2475, 0.3333], ["Ge", 0.2518, 0.9986, 0.3317], ["Ge", 0.9983, 0.7518, 0.3342], ["Ge", 0.2485, 0.5013, 0.3342], ["Ge", 0.498, 0.245, 0.3317], ["Ge", 0.7596, 0.0072, 0.3321], ["Ge", 0.4909, 0.741, 0.3318], ["Ge", 0.7476, 0.4985, 0.333], ["Ge", 0.125, 0.125, 0.2908], ["Ge", 0.375, 0.375, 0.2908], ["Ge", 0.125, 0.625, 0.2908], ["Ge", 0.375, 0.875, 0.2908], ["Ge", 0.625, 0.125, 0.2908], ["Ge", 0.875, 0.375, 0.2908], ["Ge", 0.625, 0.625, 0.2908], ["Ge", 0.875, 0.875, 0.2908], ["Ge", 0.0, 0.0, 0.2492], ["Ge", 0.25, 0.25, 0.2492], ["Ge", 0.0, 0.5, 0.2492], ["Ge", 0.25, 0.75, 0.2492], ["Ge", 0.5, 0.0, 0.2492], ["Ge", 0.75, 0.25, 0.2492], ["Ge", 0.5, 0.5, 0.2492], ["Ge", 0.75, 0.75, 0.2492], ["Ge", 0.125, 0.375, 0.2077], ["Ge", 0.375, 0.125, 0.2077], ["Ge", 0.125, 0.875, 0.2077], ["Ge", 0.375, 0.625, 0.2077], ["Ge", 0.625, 0.375, 0.2077], ["Ge", 0.875, 0.125, 0.2077], ["Ge", 0.625, 0.875, 0.2077], ["Ge", 0.875, 0.625, 0.2077], ["Ge", 0.0, 0.25, 0.1662], ["Ge", 0.25, 0.0, 0.1662], ["Ge", 0.0, 0.75, 0.1662], ["Ge", 0.25, 0.5, 0.1662], ["Ge", 0.5, 0.25, 0.1662], ["Ge", 0.75, 0.0, 0.1662], ["Ge", 0.5, 0.75, 0.1662], ["Ge", 0.75, 0.5, 0.1662], ["Ge", 0.125, 0.125, 0.1246], ["Ge", 0.375, 0.375, 0.1246], ["Ge", 0.125, 0.625, 0.1246], ["Ge", 0.375, 0.875, 0.1246], ["Ge", 0.625, 0.125, 0.1246], ["Ge", 0.875, 0.375, 0.1246], ["Ge", 0.625, 0.625, 0.1246], ["Ge", 0.875, 0.875, 0.1246], ["Ge", 0.0035, 0.9977, 0.084], ["Ge", 0.258, 0.2451, 0.0813], ["Ge", 0.9986, 0.498, 0.0825], ["Ge", 0.2438, 0.7566, 0.0838], ["Ge", 0.4945, 0.0088, 0.08], ["Ge", 0.7502, 0.2537, 0.0807], ["Ge", 0.5065, 0.4952, 0.0845], ["Ge", 0.7463, 0.7536, 0.0817], ["Ge", 0.1298, 0.3721, 0.0432], ["Ge", 0.3798, 0.1327, 0.0303], ["Ge", 0.1349, 0.8901, 0.0392], ["Ge", 0.3744, 0.6243, 0.0495], ["Ge", 0.6321, 0.3861, 0.0366], ["Ge", 0.886, 0.1274, 0.0429], ["Ge", 0.6176, 0.883, 0.0391], ["Ge", 0.8793, 0.6298, 0.0413], ["Ge", 0.0437, 0.2167, 0.002], ["Ge", 0.2527, 0.0072, 0.9836], ["Ge", 0.9774, 0.7813, 0.0027], ["Ge", 0.2564, 0.504, 0.0064], ["Ge", 0.4747, 0.315, 0.9917], ["Ge", 0.7704, 0.9941, 0.0032], ["Ge", 0.5076, 0.7232, 0.0059], ["Ge", 0.7402, 0.5387, 0.9958], ["O", 0.5012, 0.68, 0.8187], ["O", 0.8438, 0.2766, 0.7856], ["O", 0.7673, 0.642, 0.5869], ["O", 0.3549, 0.0007, 0.9418], ["O", 0.1566, 0.1382, 0.4367], ["O", 0.8866, 0.9382, 0.9124], ["O", 0.5461, 0.3464, 0.9466], ["O", 0.2038, 0.7724, 0.8095], ["O", 0.3432, 0.0123, 0.649], ["O", 0.835, 0.8445, 0.5052], ["O", 0.7878, 0.5375, 0.9465], ["Ta", 0.4609, 0.2832, 0.8211], ["Ta", 0.6055, 0.2812, 0.7085], ["O", 0.4505, 0.7582, 0.483], ["O", 0.905, 0.815, 0.5757], ["Ta", 0.7862, 0.1486, 0.6397], ["O", 0.169, 0.6339, 0.7248], ["Ta", 0.1566, 0.2427, 0.8543], ["O", 0.995, 0.7217, 0.6566], ["O", 0.9803, 0.4855, 0.4668], ["O", 0.2424, 0.1715, 0.738], ["O", 0.663, 0.4312, 0.8877], ["O", 0.1805, 0.3417, 0.4735], ["Ta", 0.1732, 0.9189, 0.8339], ["O", 0.9384, 0.4659, 0.7499], ["Ta", 0.1652, 0.7275, 0.937], ["O", 0.9143, 0.6593, 0.8856], ["Si", 0.247, 0.6437, 0.6852], ["Ta", 0.3984, 0.1277, 0.7479], ["O", 0.6017, 0.9302, 0.8341], ["O", 0.4762, 0.812, 0.9005], ["O", 0.3726, 0.3441, 0.4318], ["Ta", 0.7124, 0.7648, 0.6952], ["Si", 0.7672, 0.1717, 0.4967], ["O", 0.4028, 0.9775, 0.7248], ["O", 0.4905, 0.0248, 0.5633], ["O", 0.0032, 0.4921, 0.6779], ["O", 0.4999, 0.0448, 0.889], ["O", 0.1846, 0.597, 0.9723], ["O", 0.88, 0.0067, 0.6316], ["O", 0.0738, 0.5244, 0.8087], ["Si", 0.0391, 0.5893, 0.6458], ["O", 0.35, 0.4049, 0.9812], ["O", 0.4895, 0.4462, 0.8088], ["O", 0.4856, 0.2752, 0.759], ["O", 0.5085, 0.5944, 0.7495], ["O", 0.9954, 0.7356, 0.7752], ["O", 0.2908, 0.2975, 0.8293], ["O", 0.3101, 0.9291, 0.8662], ["O", 0.83, 0.0618, 0.4758], ["O", 0.0237, 0.3595, 0.5462], ["Ta", 0.841, 0.1498, 0.7496], ["O", 0.6708, 0.2602, 0.6586], ["O", 0.4259, 0.5743, 0.5187], ["O", 0.1077, 0.8145, 0.8865], ["Ta", 0.7976, 0.5282, 0.8907], ["Si", 0.8341, 0.5263, 0.603], ["O", 0.898, 0.2423, 0.6073], ["O", 0.4996, 0.8615, 0.6279], ["O", 0.4878, 0.1537, 0.6948], ["Si", 0.5021, 0.5636, 0.7036], ["O", 0.813, 0.8287, 0.8402], ["O", 0.1306, 0.6076, 0.4229], ["Si", 0.9732, 0.2944, 0.9203], ["O", 0.5792, 0.7366, 0.5488], ["Ta", 0.5695, 0.6381, 0.4896], ["Ta", 0.5082, 0.9842, 0.6748], ["O", 0.5905, 0.179, 0.8329], ["O", 0.4159, 0.716, 0.9641], ["O", 0.9112, 0.4008, 0.8976], ["Ta", 0.9331, 0.4144, 0.8011], ["Si", 0.6319, 0.0585, 0.5584], ["O", 0.9742, 0.3109, 0.9672], ["O", 0.6481, 0.1171, 0.5158], ["O", 0.3699, 0.5793, 0.6877], ["O", 0.6142, 0.1153, 0.4227], ["O", 0.4602, 0.335, 0.8755], ["Ta", 0.3177, 0.6952, 0.5121], ["Ta", 0.0938, 0.4415, 0.5035], ["O", 0.9115, 0.1686, 0.9109], ["Ta", 0.8678, 0.838, 0.7826], ["O", 0.587, 0.871, 0.7058], ["O", 0.751, 0.3638, 0.7203], ["Si", 0.6046, 0.0567, 0.8573], ["O", 0.0168, 0.151, 0.751], ["O", 0.8569, 0.8719, 0.9908], ["Ta", 0.2128, 0.9317, 0.6657], ["Si", 0.4253, 0.684, 0.9177], ["O", 0.1815, 0.5946, 0.6463], ["Si", 0.8166, 0.0635, 0.9159], ["O", 0.1858, 0.5716, 0.5171], ["O", 0.0039, 0.8975, 0.8309], ["O", 0.5489, 0.5026, 0.4582], ["O", 0.8552, 0.1532, 0.6924], ["Ta", 0.8493, 0.4843, 0.7011], ["O", 0.7176, 0.7467, 0.7849], ["Ta", 0.939, 0.8192, 0.879], ["O", 0.746, 0.2705, 0.4631], ["O", 0.0182, 0.9495, 0.4628], ["O", 0.6752, 0.1547, 0.7418], ["Ta", 0.1494, 0.6409, 0.7805], ["O", 0.7463, 0.0657, 0.9572], ["O", 0.8152, 0.424, 0.5706], ["O", 0.6947, 0.1361, 0.5903], ["O", 0.5296, 0.4254, 0.6972], ["Si", 0.4064, 0.9441, 0.9011], ["O", 0.0369, 0.2965, 0.8245], ["O", 0.7285, 0.0692, 0.8796], ["O", 0.3977, 0.1195, 0.8018], ["O", 0.3064, 0.5779, 0.7878], ["O", 0.6242, 0.6384, 0.9878], ["O", 0.7279, 0.6356, 0.5108], ["O", 0.7919, 0.4927, 0.6468], ["O", 0.1012, 0.9133, 0.6272], ["O", 0.1444, 0.0841, 0.8545], ["Ta", 0.7565, 0.7601, 0.5473], ["Si", 0.8977, 0.3084, 0.5651], ["Ta", 0.4919, 0.8615, 0.5749], ["O", 0.6741, 0.9175, 0.5627], ["O", 0.111, 0.292, 0.9046], ["O", 0.6492, 0.0365, 0.6556], ["O", 0.8299, 0.4951, 0.8321], ["O", 0.779, 0.8028, 0.648], ["O", 0.1334, 0.1133, 0.9749], ["O", 0.2087, 0.8573, 0.9632], ["O", 0.8495, 0.2253, 0.5304], ["O", 0.1287, 0.9934, 0.7079], ["Si", 0.1346, 0.0791, 0.7466], ["O", 0.4843, 0.5559, 0.9101], ["Si", 0.4486, 0.5729, 0.7918], ["O", 0.8248, 0.8439, 0.728], ["O", 0.6384, 0.7188, 0.4456], ["Si", 0.5316, 0.4189, 0.9055], ["O", 0.1735, 0.9962, 0.7834], ["O", 0.8297, 0.8782, 0.429], ["Ta", 0.6395, 0.7646, 0.8335], ["O", 0.002, 0.7369, 0.9524], ["O", 0.2701, 0.7845, 0.6784], ["O", 0.3444, 0.7965, 0.5564], ["O", 0.6878, 0.6634, 0.873], ["Si", 0.8779, 0.9291, 0.4704], ["O", 0.5919, 0.6491, 0.6811], ["O", 0.7906, 0.6246, 0.7165], ["O", 0.8495, 0.0072, 0.7785], ["O", 0.9772, 0.5536, 0.6045], ["O", 0.2897, 0.6751, 0.9027], ["Ta", 0.9325, 0.8538, 0.6262], ["O", 0.2341, 0.7617, 0.4683]]}, "definitions": "The barrier for holes is the channel's valence edge less the insulator's, and that for electrons is the insulator's conduction edge less the channel's. By our own rule, the glass's valence edge passes over one filled level for every 20 anions, which in oxides usually puts it 0.2 to 0.7 eV under the highest, and with nitrogen can put it further. Its conduction edge passes over up to as many empty levels that are spread over fewer than ten atoms.", "run_times": ["r²SCAN and HSE06 on the channel's crystal in our DFT code (8 atoms): 44 s on 16 vCPUs (Intel Xeon).", "melt, quench and vibrations of the glass with PET-MAD, 6 runs (99 atoms): 1,942 to 2,043 s each on 4 vCPUs (AMD EPYC).", "r²SCAN relaxation of the glass in our DFT code, 6 runs (99 atoms): 217 to 488 s each on 16 vCPUs (AMD EPYC, Intel Xeon).", "levels of the glass in our DFT code, once with HSE06 and twice with dielectric-dependent PBE0, 6 runs (99 atoms): 219 to 528 s each on 16 vCPUs (AMD EPYC, Intel Xeon).", "melt and quench of the insulator on the channel with PET-MAD, 10 runs (236 atoms): 1,180 to 1,805 s each on 16 vCPUs (AMD EPYC).", "r²SCAN relaxation of the stack in our DFT code, 10 runs (236 atoms): 239 to 751 s each on 16 vCPUs (AMD EPYC, Intel Xeon)."]}